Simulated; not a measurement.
{"reaction": "PH2(OSiMe3) → PH + SiMe3(OH)", "what": "Reductive elimination of H–OSiMe3 from (trimethylsiloxy)phosphine, in the gas", "ligands": {"OSiMe3": "trimethylsiloxo"}, "about": "Each species is calculated as one uncharged molecule in vacuum, in its lowest form found, whatever its form in a real solid, liquid or vapour. Molecules are chosen to fill series, and some have never been made.", "series": ["Reductive elimination of H–OSiMe3 from MH2(OSiMe3), in the gas", "Reductive elimination of H–X from PH2X, in the gas"], "method": {"program": "The DFT code, in Gaussian basis sets, with all electrons and scalar relativity (X2C).", "structures": "Shapes, conformers and spins were searched with the learned potential OrbMol-v2. The lowest few of each spin were then relaxed in PBE0-D3(BJ), which also gave the harmonic vibrations. That used x2c-TZVPPall on C and H, and the energies' basis on other atoms.", "energies": "Single points on those structures, each with a search for lower electronic states, in x2c-TZVPPall (quadruple zeta from K on) with added diffuse functions, and with no counterpoise correction. Open shells are unrestricted, and so is a singlet where that lowers it. Each species has the spin that is lowest in ωB97M-V, which is the main method. ωB97M(2) is a double hybrid.", "CCSD(T)": "On restricted Hartree–Fock orbitals, in x2c-TZVPPall, plus MP2's change on going to x2c-QZVPPall with added diffuse functions. Hf to Hg instead have cc-pwCVTZ-PP and cc-pwCVQZ-PP, with core potentials. The valence is correlated, with any shells just under it, and the rest is frozen. It isn't extrapolated to a complete basis.", "thermal_terms": "An ideal gas at 1 bar, of rigid rotors with PBE0-D3(BJ)'s unscaled harmonic vibrations. The entropy of modes under about 100 cm⁻¹ is damped by Grimme's formula. Only one conformer counts, so entropies and free energies of floppy molecules are rough. All the methods share these terms, and the spin–orbit shift.", "charges_and_bond_orders": "Intrinsic charges and spin populations come from the DFT code's own form of intrinsic atomic orbitals, and bond orders are Wiberg–Mayer indices in similar orbitals.", "spin_orbit_coupling": "Only degenerate radicals' first-order lowering is counted, from their PBE0 orbitals, or for a free atom from the DFT code's built-in PBE atom."}, "check_against_measurements": "This reaction counts as unchecked, as the check had too few cases like it. On 16 measured enthalpies of reductive elimination (of H2, CH4, SiH4 or a halogen, mostly from groups 13 and 14), ωB97M-V is off by a mean of 11 kJ/mol (3.7%), and passes the marks that were set beforehand.", "check_of_the_search": "Of 139 random reactions that were searched again, with 2.5 times the effort and other random starts, 0 of 263 species and 2 of 32 saddles came out over 4 kJ/mol lower. The largest fall in a barrier was 41 kJ/mol (13%). The reaction enthalpies moved by a mean of 0.1 kJ/mol (0.04%). That leaves out 1 whose repeat hadn't ended.", "products_less_reactants": {"enthalpy_at_298_K_kJ_per_mol": {"ωB97M-V": 226.4, "PBE0-D3(BJ)": 212.3, "r²SCAN-D4": 208.0, "ωB97M(2)": 219.0, "CCSD(T)": 209.2}, "agreement": "The 5 values agree on its sign. They span 18 kJ/mol, or 8% of ωB97M-V's.", "its_parts_kJ_per_mol": {"ωB97M-V electronic energy": 231.0, "spin–orbit shift": 0.0, "PBE0-D3(BJ) zero-point energy": -8.3, "heating to 298 K": 3.8}, "PBE0-D3(BJ)_entropy_at_298_K_J_per_mol_K": 150, "ωB97M-V_Gibbs_energy_at_1_bar_kJ_per_mol": {"298 K": 182, "500 K": 150, "700 K": 117}, "D3(BJ)_dispersion's_part_of_PBE0's_value_kJ_per_mol": 10.1}, "barrier": {"path": "One step, in the reactant's spin, in which a hydrogen moves from the centre to the ligand, which leaves. No other mechanism was searched, and one may be faster. No saddle in the product's spin was searched, nor the crossing to it, so the real rate may be higher or lower by powers of ten.", "search": "It's the lowest found in 24 tries with the learned potential OrbMol-v2, refined in PBE0-D3(BJ). Only the potential's own saddle, which lies close by, was followed downhill to both sides.", "check_against_measurements": "This reaction counts as unchecked, as the check had too few cases like it. A check on 9 measured activation energies (of β-hydride elimination from alkyls of B, Al and Ga, and of the decay of SiH4, Si2H6 and GeH4) missed its marks, as only 5 gave a saddle in PBE0. With ωB97M-V added for such saddles, 9 of the same cases give one, and ωB97M-V is off by a mean of 10 kJ/mol (6.3%), and most on Si2H6, whose saddle lies under its products. Its changes between like molecules are 83% off, and too few are clear for a verdict.", "notes": ["The saddle is a singlet, and leads to products of that spin or to their complex. Reaching the triplet product needs a change of spin, and a saddle in that spin may lie lower."], "from_the_separate_reactants_to_the_saddle_without_tunnelling": {"enthalpy_at_298_K_kJ_per_mol": {"ωB97M-V": 270.3, "PBE0-D3(BJ)": 264.0, "r²SCAN-D4": 259.7, "ωB97M(2)": 271.4, "CCSD(T)": 271.2}, "agreement": "The 5 values agree on its sign. They span 12 kJ/mol, or 4% of ωB97M-V's.", "its_parts_kJ_per_mol": {"ωB97M-V electronic energy": 280.3, "spin–orbit shift": 0.0, "PBE0-D3(BJ) zero-point energy": -9.9, "heating to 298 K": -0.1}, "PBE0-D3(BJ)_entropy_at_298_K_J_per_mol_K": 2, "ωB97M-V_Gibbs_energy_at_1_bar_kJ_per_mol": {"298 K": 270, "500 K": 269, "700 K": 268}, "D3(BJ)_dispersion's_part_of_PBE0's_value_kJ_per_mol": 0.3}, "saddle_in_PBE0-D3(BJ)": {"imaginary_wavenumber_cm⁻¹": 1473, "breaking": [{"bond": "P–H", "length_Å": 1.617, "order": 0.49}, {"bond": "P–O", "length_Å": 1.907, "order": 0.75}], "forming": [{"bond": "O–H", "length_Å": 1.172, "order": 0.4}], "moving_hydrogen's_intrinsic_charge_e": 0.3, "centre's_intrinsic_charge_e": -0.05, "atoms_Å": "P 0.000 0.000 0.000; H 0.800 0.648 0.980; H -0.408 1.374 -0.748; C -3.742 2.729 -0.340; Si -2.902 1.074 -0.221; C -3.462 0.085 1.248; C -3.057 0.109 -1.805; O -1.263 1.429 0.052; H -3.354 3.307 -1.181; H -4.817 2.603 -0.488; H -3.592 3.311 0.571; H -4.490 -0.259 1.113; H -3.420 0.680 2.162; H -2.827 -0.793 1.380; H -2.516 -0.838 -1.744; H -4.106 -0.116 -2.010; H -2.664 0.671 -2.655"}}, "rates": {"method": "Transition-state theory for this one path, with no tunnelling or recrossing. It's capped where the step or its reverse would outrun the collisions of hard spheres 5 Å across. No saddle in the product's spin was searched, nor the crossing to it, so the real rate may be higher or lower by powers of ten. It's the forward rate alone, in the high-pressure limit, so a small molecule at a reactor's pressure can be far slower, and a surface far faster. The rates aren't checked against measurements, and an error of 10 kJ/mol changes one 8-fold at 300 °C. The methods share their entropies, whose error can be tenfold too, and isn't in the spread.", "200 °C": {"log10_of_the_rate_per_s": {"ωB97M-V": -16.7, "PBE0-D3(BJ)": -16.0, "r²SCAN-D4": -15.5, "ωB97M(2)": -16.8, "CCSD(T)": -16.8}, "spread_across_methods_in_powers_of_ten": 1.3, "in_ωB97M-V": {"set_by": "the saddle", "ΔH_kJ_per_mol": 270, "log10_of_the_prefactor_of_exp(−ΔH/RT)_per_s": 13.2}}, "300 °C": {"log10_of_the_rate_per_s": {"ωB97M-V": -11.4, "PBE0-D3(BJ)": -10.8, "r²SCAN-D4": -10.4, "ωB97M(2)": -11.5, "CCSD(T)": -11.5}, "spread_across_methods_in_powers_of_ten": 1.1, "in_ωB97M-V": {"set_by": "the saddle", "ΔH_kJ_per_mol": 270, "log10_of_the_prefactor_of_exp(−ΔH/RT)_per_s": 13.2}}, "400 °C": {"log10_of_the_rate_per_s": {"ωB97M-V": -7.7, "PBE0-D3(BJ)": -7.2, "r²SCAN-D4": -6.8, "ωB97M(2)": -7.7, "CCSD(T)": -7.7}, "spread_across_methods_in_powers_of_ten": 0.9, "in_ωB97M-V": {"set_by": "the saddle", "ΔH_kJ_per_mol": 270, "log10_of_the_prefactor_of_exp(−ΔH/RT)_per_s": 13.3}}}, "species": [{"species": "PH2(OSiMe3)", "name": "(trimethylsiloxy)phosphine", "formula": "C3H11OPSi", "spin": "singlet", "starts_relaxed": {"by the learned potential": 32, "by DFT, until clearly higher": 2}, "in_PBE0-D3(BJ)": {"bonds_to_the_centre": [{"ligand": "H", "count": 2, "distances_Å": {"P–H": 1.431}, "bond_order": 0.94, "relaxed_force_constant_N_per_m": 306, "ligand's_intrinsic_charge_e": -0.05}, {"ligand": "OSiMe3", "count": 1, "distances_Å": {"P–O": 1.63}, "bond_order": 0.85, "relaxed_force_constant_N_per_m": 443, "ligand's_intrinsic_charge_e": -0.39}], "angles_degrees": {"H–P–H": [91], "H–P–O": [101]}, "centre's_charge_e": {"intrinsic": 0.5, "Bader": 1.83}, "dipole_moment_D": 1.92, "highest_filled_level_eV": -7.07, "orbital_gap_eV": 6.69, "zero_point_energy_kJ_per_mol": 349.4, "entropy_at_298_K_J_per_mol_K": 416, "strongest_harmonic_infrared_bands_[cm⁻¹,km/mol]": [[862, 191], [963, 402], [1001, 170], [1277, 132], [2317, 193]], "atoms_Å": "P 0.000 0.000 0.000; H 0.437 -0.129 -1.357; H -0.673 1.224 -0.313; C -3.506 -2.692 -0.264; Si -2.544 -1.283 -1.002; C -3.563 0.278 -1.063; C -1.902 -1.712 -2.699; O -1.250 -1.047 0.027; H -2.891 -3.592 -0.203; H -4.386 -2.924 -0.869; H -3.844 -2.445 0.744; H -4.436 0.139 -1.705; H -3.918 0.553 -0.067; H -2.990 1.117 -1.462; H -1.314 -0.897 -3.125; H -2.732 -1.912 -3.381; H -1.272 -2.603 -2.666"}}, {"species": "PH", "name": "phosphorus monohydride", "formula": "HP", "spin": "triplet", "⟨S²⟩_in_ωB97M-V": 2.004, "spins_tried": ["singlet", "triplet"], "starts_relaxed": {"by the learned potential": 18, "by DFT, until clearly higher": 2}, "in_PBE0-D3(BJ)": {"bonds_to_the_centre": [{"ligand": "H", "count": 1, "distances_Å": {"P–H": 1.427}, "bond_order": 1.0, "relaxed_force_constant_N_per_m": 323, "ligand's_intrinsic_charge_e": 0.02}], "centre's_charge_e": {"intrinsic": -0.02, "Bader": 0.52}, "centre's_intrinsic_spin_population": 2.04, "dipole_moment_D": 0.44, "highest_filled_level_eV": -7.4, "orbital_gap_eV": 4.52, "zero_point_energy_kJ_per_mol": 14.2, "entropy_at_298_K_J_per_mol_K": 196, "strongest_harmonic_infrared_bands_[cm⁻¹,km/mol]": [[2372, 63]], "atoms_Å": "P 0.000 0.000 0.000; H -0.622 0.498 1.184"}}, {"species": "SiMe3(OH)", "name": "trimethylsilanol", "formula": "C3H10OSi", "smiles": "C[Si](C)(C)O", "spin": "singlet"}], "run_times": ["search over shapes, conformers and spins, with the learned potential OrbMol-v2, 3 runs (2 to 17 atoms): 25 to 45 s each on 4 vCPUs (AMD EPYC).", "PBE0-D3(BJ) relaxations and vibrations, in the DFT code (17 atoms): 103 s on 8 vCPUs (AMD EPYC).", "single points in four functionals, with PBE0's charges and bond orders, in the DFT code, 2 runs (17 atoms): 83 to 155 s each on 8 vCPUs (AMD EPYC).", "PBE0-D3(BJ) relaxations and vibrations, in the DFT code, 2 runs (2 to 15 atoms): 7 to 84 s each on 4 vCPUs (AMD EPYC).", "single points in four functionals, with PBE0's charges and bond orders, in the DFT code, 2 runs (2 to 15 atoms): 8 to 85 s each on 4 vCPUs (AMD EPYC).", "CCSD(T) in a triple-zeta basis, and MP2 in a quadruple-zeta one, in the DFT code, 3 runs (15 to 17 atoms): 52 to 117 s each on 16 vCPUs (AMD EPYC).", "CCSD(T) in a triple-zeta basis, and MP2 in a quadruple-zeta one, in the DFT code (2 atoms): 4 s on 4 vCPUs (AMD EPYC).", "search for the saddle point, with the learned potential OrbMol-v2 (17 atoms): 156 s on 4 vCPUs (AMD EPYC).", "PBE0-D3(BJ) saddle search and vibrations, in the DFT code (17 atoms): 154 s on 8 vCPUs (Intel Xeon)."]}